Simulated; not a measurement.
{"formula": "K2CeW3O12", "space_group": "R-3m", "property": "electric field gradients and quadrupole couplings", "method": {"name": "r²SCAN", "program": "dft", "known_error": "In our tests on 74 crystals, 83 quadrupole couplings of various elements lay typically 10% from the measured ones, and within 25% four times in five, though small ones can be far off."}, "notes": ["The gradients are for atoms at rest. Vzz is the tensor's principal value of largest size. A coupling is the size of eQVzz/h, for the isotope's tabulated quadrupole moment Q (Stone, IAEA, INDC(NDS)-0833, 2021). A site's number counts its element's sites in the structure's order.", "Spin–orbit coupling is left out, which can move the gradients at and beside Ce and W. In our tests it moved some heavy elements' by next to nothing, and Bi's in Bi₂Se₃ by over half.", "We haven't compared a gradient at W with measurement, so the known error doesn't cover it.", "The remaining notes are on the crystal's structure and ground state.", "The gap in r²SCAN is typically 20 to 30% too narrow, by our tests.", "With spin–orbit coupling a gap in r²SCAN is usually too narrow, so it needn't be nearer the real one than the gap without."], "caution": "Some of these results are doubtful; see the notes after them.", "values": {"sites": {"K": {"Vzz_1e21_V_per_m2": 0.5, "asymmetry": 0.0, "Vzz_axis": "along c", "isotope": "39K", "quadrupole_coupling_size_MHz": 0.732, "highest_NQR_line_MHz": 0.366}, "Ce": {"Vzz_1e21_V_per_m2": 4.41, "asymmetry": 0.0}, "W": {"Vzz_1e21_V_per_m2": -20.8, "asymmetry": 0.7}, "O1": {"Vzz_1e21_V_per_m2": -3.55, "asymmetry": 0.85, "isotope": "17O", "quadrupole_coupling_size_MHz": 2.2, "highest_NQR_line_MHz": 0.595}, "O2": {"Vzz_1e21_V_per_m2": -0.31, "asymmetry": 0.42, "isotope": "17O", "quadrupole_coupling_size_MHz": 0.189, "highest_NQR_line_MHz": 0.055}}}, "structure": {"cell": {"a": 7.382, "c": 18.83}, "sites": [["K", "6c", 0, 0, 0.3381], ["Ce", "3a", 0, 0, 0], ["W", "9d", 0.5, 0, 0.5], ["O", "18h", 0.1204, 0.8796, 0.1784], ["O", "18h", 0.1442, 0.8558, 0.9324]], "relaxed_in": "r²SCAN", "starting_structure": "a calculated one from the Alexandria database"}, "ground_state": {"method": "r²SCAN", "program": "dft", "energy_above_hull_meV_per_atom": 84, "magnetic_order": "none"}, "notes_on_the_results": {"notes": ["Where the asymmetry is near 1, Vzz's sign and axis say little."]}, "run_times": {"this_property": ["r²SCAN single point with electric field gradients (18 atoms, 5×5×5 k-mesh): 31 s on 4 vCPUs (Intel Xeon)."]}}